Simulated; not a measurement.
{"formula": "ZrRhGe2", "space_group": "Pbam", "property": "Bader charges", "method": {"name": "r²SCAN, with Bader's analysis of the density", "program": "our DFT code", "known_error": "In our tests on over 100 crystals, our DFT code's and VASP's mean charges of an element differed by 0.01 e in the median, and by about 0.3 e at most, in perchlorates, where our DFT code's match a calculation with all the electrons."}, "notes": ["Sites are numbered by element in the order of the structure's list, and are given only where an element's atoms differ by 0.05 e or more.", "A Bader charge is not an oxidation state: in a salt it's usually smaller, and in an alloy it also counts how the atoms share the space.", "Our own script averages the atoms' charges, and gives any maximum of the density on a bond between two like atoms of a non-metal or metalloid to those atoms.", "Electrons between the atoms, as in an electride, count as an atom's unless the density has a maximum there."], "structure": {"cell": {"a": 9.361, "b": 10.536, "c": 8.011}, "sites": [["Zr", "4g", 0.1632, 0.1818, 0], ["Zr", "8i", 0.1708, 0.4522, 0.2456], ["Rh", "4e", 0, 0, 0.2486], ["Rh", "8i", 0.0963, 0.7461, 0.2527], ["Ge", "4g", 0.0409, 0.6144, 0], ["Ge", "4g", 0.1319, 0.8984, 0], ["Ge", "4h", 0.0432, 0.6121, 0.5], ["Ge", "4h", 0.1348, 0.9041, 0.5], ["Ge", "8i", 0.1565, 0.1824, 0.3484]], "relaxed_in": "r²SCAN", "starting_structure": "a measured one from the Crystallography Open Database"}, "values": {"mean_charges_e": {"Zr": 1.5, "Rh": -0.73, "Ge": -0.39}, "charges_of_unlike_sites_e": {"Zr1": 1.56, "Zr2": 1.47, "Ge1": -0.87, "Ge2": -0.61, "Ge3": -0.4, "Ge4": -0.07, "Ge5": -0.19}, "mean_basin_volumes_Å3": {"Zr": 14.3, "Rh": 17.2, "Ge": 17.1}}, "ground_state": {"method": "r²SCAN", "program": "our DFT code", "energy_above_hull_meV_per_atom": 8, "magnetic_order": "none"}, "run_times": {"this_property": ["Our DFT code, r²SCAN single point with Bader charges (48 atoms, 120 k-points): 2.5 min on 16 vCPUs (Intel Xeon)."]}}